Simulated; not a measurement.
{"formula": "LiThBr5", "space_group": "C2/c", "property": "spin–orbit splittings at the band edges", "method": {"name": "r²SCAN with spin–orbit coupling", "program": "dft", "known_error": "In our tests on 11 semiconductors with no atom heavier than tellurium, r²SCAN's split-off energies were typically 5% under the measured ones (in Carrier and Wei, arXiv:cond-mat/0403409), while its gaps are usually too narrow, and its spin splittings have had only one test against measurement (Sakano et al., arXiv:1205.3005)."}, "notes": ["The bands, and so the gap, were made self-consistent with spin–orbit coupling, with no atom moved.", "The crystal has an inversion, which with time reversal keeps every level twofold, so no band's spins are split.", "Coordinates of k are in the reciprocal axes of the conventional cell.", "The remaining notes are on the crystal's structure and ground state.", "The gap of a halide in r²SCAN+rVV10 is typically 25 to 35% too narrow, by our tests.", "With spin–orbit coupling a gap in r²SCAN+rVV10 is usually too narrow, so it needn't be nearer the real one than the gap without."], "structure": {"cell": {"a": 10.917, "b": 9.555, "c": 10.865, "beta": 117.92}, "sites": [["Li", "4e", 0, 0.1465, 0.25], ["Th", "4c", 0.25, 0.25, 0], ["Br", "4e", 0, 0.6684, 0.25], ["Br", "8f", 0.1178, 0.3165, 0.16], ["Br", "8f", 0.1676, 0.0316, 0.4749]], "relaxed_in": "r²SCAN+rVV10", "starting_structure": "a calculated one from the Alexandria database"}, "values": {"r²SCAN_gap_without_the_coupling_eV": 4.14, "r²SCAN_gap_with_the_coupling_eV": 4.0, "valence_top_at": "near k = (0.29, 0.04, −0.33)", "conduction_bottom_at": "near k = (0, 0.33, 0)", "valence_spin_splitting_meV": 0, "valence_spin_splitting_coefficient_α_eV_Å": 0, "conduction_spin_splitting_meV": 0, "conduction_spin_splitting_coefficient_α_eV_Å": 0}, "ground_state": {"method": "r²SCAN+rVV10", "program": "dft", "energy_above_hull_meV_per_atom": 99, "magnetic_order": "none"}, "notes_on_the_results": {"notes": ["Without the coupling, neither edge is a threefold level that lies clear of the other bands, so no split-off energy is given."]}, "run_times": {"this_property": ["r²SCAN single point (14 atoms, 24 k-points): 8 s on 4 vCPUs (Intel Xeon).", "r²SCAN single point (14 atoms, 98 k-points): 10 s on 16 vCPUs (Intel Xeon).", "r²SCAN single point with band energies, 3 runs (14 atoms, 24 k-points): from 9 s (bands at 44 k-points) to 13 s (bands at 53 k-points) on 16 vCPUs (Intel Xeon), summing to 33 s.", "r²SCAN+SOC single point with band energies (14 atoms, 24 k-points, with a search for the band edges over many further k-points): 28 s on 16 vCPUs (Intel Xeon).", "Together these used 19 vCPU-minutes."]}}